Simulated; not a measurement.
{"formula": "NiPd6Zn5", "space_group": "Cmmm", "property": "electric field gradients and quadrupole couplings", "method": {"name": "r²SCAN", "program": "our DFT code", "known_error": "In our tests on 74 crystals, none a known magnet or with a U, 83 quadrupole couplings lay typically 10% from the measured ones, but small ones can be far off, and in four salts with nearly degenerate d orbitals Fe's Mössbauer splittings were mostly 1.6 to 3 times too large."}, "notes": ["The gradients are for atoms at rest. Vzz is the tensor's principal value of largest size. A coupling is the size of eQVzz/h, for the isotope's tabulated quadrupole moment Q (Stone, IAEA, INDC(NDS)-0833, 2021). A site's number counts its element's sites in the structure's order.", "The gradient at Ni is less sure than the known error says. In our repeats of gradients over 0.3 × 10²¹ V/m² that passed our other checks, our DFT code's and VASP's sizes differed by over a quarter at 17 of 48 sites of Ni and 12 of 44 of Ir, against 4% of all others.", "The gradients are those of the magnetic state, whose order, uneven filling of the orbitals or slight distortion can give a site a gradient or an asymmetry that the structure's symmetry forbids. Where it makes a site's atoms differ, the largest is given. An NQR line leaves out the hyperfine field of that order, which would split it.", "The remaining notes are on the crystal's structure and ground state.", "r²SCAN can give a metal moments that are too large, or that the real one lacks, and can choose the wrong order."], "caution": "Some of these results are doubtful; see the notes after them.", "values": {"sites": {"Ni": {"Vzz_1e21_V_per_m2": -5.87, "asymmetry": 0.36, "isotope": "61Ni", "quadrupole_coupling_size_MHz": 23.0, "highest_NQR_line_MHz": 11.7}, "Pd1": {"Vzz_1e21_V_per_m2": 2.5, "asymmetry": 0.94, "isotope": "105Pd", "quadrupole_coupling_size_MHz": 39.8, "highest_NQR_line_MHz": 10.6}, "Pd2": {"Vzz_1e21_V_per_m2": 4.54, "asymmetry": 0.11, "isotope": "105Pd", "quadrupole_coupling_size_MHz": 72.4, "highest_NQR_line_MHz": 21.7}, "Zn1": {"Vzz_1e21_V_per_m2": -1.77, "asymmetry": 0.99, "isotope": "67Zn", "quadrupole_coupling_size_MHz": 5.21, "highest_NQR_line_MHz": 1.38}, "Zn2": {"Vzz_1e21_V_per_m2": -1.13, "asymmetry": 0.2, "Vzz_axis": "along c", "isotope": "67Zn", "quadrupole_coupling_size_MHz": 3.33, "highest_NQR_line_MHz": 0.99}, "Zn3": {"Vzz_1e21_V_per_m2": -1.49, "asymmetry": 0.51, "Vzz_axis": "along c", "isotope": "67Zn", "quadrupole_coupling_size_MHz": 4.4, "highest_NQR_line_MHz": 1.26}}}, "structure": {"cell": {"a": 4.085, "b": 12.261, "c": 6.586}, "sites": [["Ni", "2a", 0, 0, 0], ["Pd", "4l", 0, 0.5, 0.2534], ["Pd", "8n", 0, 0.1671, 0.2481], ["Zn", "2d", 0, 0, 0.5], ["Zn", "4i", 0, 0.3394, 0], ["Zn", "4j", 0, 0.3334, 0.5]], "relaxed_in": "r²SCAN", "starting_structure": "a calculated one from the Alexandria database"}, "ground_state": {"method": "r²SCAN", "program": "our DFT code", "energy_above_hull_meV_per_atom": 18, "magnetic_order": "antiferromagnetic"}, "notes_on_the_results": {"notes": ["The gradient at Pd1 and Pd2 is what is left of large parts that cancel. In our repeats of gradients over 0.3 × 10²¹ V/m² that passed our other checks, our DFT code's and VASP's sizes differed by over a quarter at 3 of 36 sites of Pd and 12 of 55 of Pt.", "At Ni, Pd1 and Pd2, a coarser mesh of k-points may change the gradient by up to a quarter, or by 0.04 × 10²¹ V/m² where it is small.", "Where the asymmetry is near 1, Vzz's sign and axis say little."]}, "run_times": {"this_property": ["Our DFT code, r²SCAN single point with electric field gradients, 4 runs (24 atoms, spin-polarised): from 75 s to 9.9 min (both of those: 288 k-points) on 16 vCPUs (AMD EPYC), summing to 16 min."]}}